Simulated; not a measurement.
{"series": "The ions of BMe₃₋ₙEtₙ, in the gas", "what_changes": "the number of Me ligands that Et replaces, n", "about": "These values are gathered from the members' own records, and the series may have further members that aren't given here. A pair of members is compared in the methods that have both. The methods disagree on it if two put it in opposite orders, each by more than any stated margin, and it's otherwise too close to tell if one is within that margin. Signs are counted likewise. A percentage is null where the mean size is within the margin. Agreement between methods doesn't show that they're right.", "quantities": [{"quantity": "the vertical ionisation energy, in eV", "methods_and_checks": ["Single points in PySCF, in a triple-zeta basis with diffuse functions (quadruple zeta for CCSD(T)), on ωB97X-D3(BJ) structures, with a shared spin–orbit shift and, unless the value is vertical, zero-point energy. A member may never have been made. The check that follows covers only the members that are marked as within it. On 58 measured vertical ionisation energies of main-group molecules (all closed-shell, and mostly halides, hydrides and organics), ωB97M-V is off by a mean of 0.14 eV (1.3%), which passes the limit of 3% that was set beforehand, as do its trends."], "members": [{"member": "BMe3", "note": "It's within the check.", "ωB97M-V": 10.82, "PBE0-D3(BJ)": 10.58, "r²SCAN-D4": 10.39, "B2GP-PLYP-D3(BJ)": 10.84, "CCSD(T)": 11.01}, {"member": "BMe2Et", "note": "It's within the check.", "ωB97M-V": 10.36, "PBE0-D3(BJ)": 10.08, "r²SCAN-D4": 9.87, "B2GP-PLYP-D3(BJ)": 10.36, "CCSD(T)": 10.53}, {"member": "BEt3", "note": "It's within the check.", "ωB97M-V": 10.03, "PBE0-D3(BJ)": 9.7, "r²SCAN-D4": 9.42, "B2GP-PLYP-D3(BJ)": 10.0, "CCSD(T)": 10.19}], "agreement": {"margin": 0.05, "all methods": {"on_each_member's_sign": {"agree": 3, "disagree": 0}, "on_each_pair's_order": {"agree": 3, "disagree": 0}}, "PBE0-D3(BJ) against ωB97M-V": {"on_each_member's_sign": {"agree": 3, "disagree": 0}, "on_each_pair's_order": {"agree": 3, "disagree": 0}, "mean_difference": -0.283, "mean_absolute_difference_as_percent_of_the_mean_size": 2.7, "mean_absolute_difference_in_changes_between_members_as_percent_of_their_mean_size": 11.4}, "r²SCAN-D4 against ωB97M-V": {"on_each_member's_sign": {"agree": 3, "disagree": 0}, "on_each_pair's_order": {"agree": 3, "disagree": 0}, "mean_difference": -0.51, "mean_absolute_difference_as_percent_of_the_mean_size": 4.9, "mean_absolute_difference_in_changes_between_members_as_percent_of_their_mean_size": 22.8}, "B2GP-PLYP-D3(BJ) against ωB97M-V": {"on_each_member's_sign": {"agree": 3, "disagree": 0}, "on_each_pair's_order": {"agree": 3, "disagree": 0}, "mean_difference": -0.00333, "mean_absolute_difference_as_percent_of_the_mean_size": 0.2, "mean_absolute_difference_in_changes_between_members_as_percent_of_their_mean_size": 6.3}, "CCSD(T) against ωB97M-V": {"on_each_member's_sign": {"agree": 3, "disagree": 0}, "on_each_pair's_order": {"agree": 3, "disagree": 0}, "mean_difference": 0.173, "mean_absolute_difference_as_percent_of_the_mean_size": 1.7, "mean_absolute_difference_in_changes_between_members_as_percent_of_their_mean_size": 3.8}}}, {"quantity": "the adiabatic ionisation energy, in eV", "methods_and_checks": ["Single points in PySCF, in a triple-zeta basis with diffuse functions (quadruple zeta for CCSD(T)), on ωB97X-D3(BJ) structures, with a shared spin–orbit shift and, unless the value is vertical, zero-point energy. A member may never have been made. Each ion has the lowest form that any start reached. Other isomers weren't searched for, and may lie lower. The check that follows covers only the members that are marked as within it. On 34 measured adiabatic ionisation energies of main-group molecules (mostly small hydrides, halides and alkyls, and none of Ga, In, Sn or Zn), ωB97M-V is off by a mean of 0.16 eV (1.6%), which passes the limit of 3% that was set beforehand, as do its trends."], "members": [{"member": "BMe3", "note": "It's within the check.", "ωB97M-V": 9.79, "PBE0-D3(BJ)": 9.61, "r²SCAN-D4": 9.47, "B2GP-PLYP-D3(BJ)": 9.8, "CCSD(T)": 9.95}, {"member": "BMe2Et", "note": "It's within the check.", "ωB97M-V": 9.3, "PBE0-D3(BJ)": 9.13, "r²SCAN-D4": 8.98, "B2GP-PLYP-D3(BJ)": 9.3, "CCSD(T)": 9.44}, {"member": "BEt3", "note": "It's within the check.", "ωB97M-V": 9.11, "PBE0-D3(BJ)": 8.9, "r²SCAN-D4": 8.73, "B2GP-PLYP-D3(BJ)": 9.09, "CCSD(T)": 9.23}], "agreement": {"margin": 0.05, "all methods": {"on_each_member's_sign": {"agree": 3, "disagree": 0}, "on_each_pair's_order": {"agree": 3, "disagree": 0}}, "PBE0-D3(BJ) against ωB97M-V": {"on_each_member's_sign": {"agree": 3, "disagree": 0}, "on_each_pair's_order": {"agree": 3, "disagree": 0}, "mean_difference": -0.187, "mean_absolute_difference_as_percent_of_the_mean_size": 2.0, "mean_absolute_difference_in_changes_between_members_as_percent_of_their_mean_size": 5.9}, "r²SCAN-D4 against ωB97M-V": {"on_each_member's_sign": {"agree": 3, "disagree": 0}, "on_each_pair's_order": {"agree": 3, "disagree": 0}, "mean_difference": -0.34, "mean_absolute_difference_as_percent_of_the_mean_size": 3.6, "mean_absolute_difference_in_changes_between_members_as_percent_of_their_mean_size": 8.8}, "B2GP-PLYP-D3(BJ) against ωB97M-V": {"on_each_member's_sign": {"agree": 3, "disagree": 0}, "on_each_pair's_order": {"agree": 3, "disagree": 0}, "mean_difference": -0.00333, "mean_absolute_difference_as_percent_of_the_mean_size": 0.1, "mean_absolute_difference_in_changes_between_members_as_percent_of_their_mean_size": 4.4}, "CCSD(T) against ωB97M-V": {"on_each_member's_sign": {"agree": 3, "disagree": 0}, "on_each_pair's_order": {"agree": 3, "disagree": 0}, "mean_difference": 0.14, "mean_absolute_difference_as_percent_of_the_mean_size": 1.5, "mean_absolute_difference_in_changes_between_members_as_percent_of_their_mean_size": 5.9}}}, {"quantity": "the peak of the total cross section for ionisation by electrons, in Å²", "methods_and_checks": ["The binary-encounter-Bethe (BEB) model, on PySCF's Hartree–Fock orbitals with its threshold moved to DFT's ionisation energy, or on G₀W₀'s levels from ωB97X-D3(BJ). Both have core potentials beyond Ne. On 13 measured peak cross sections of main-group molecules (etchants, CO2 and halides of Si, Ga, Ge and Sn), BEB on Hartree–Fock's levels is off by a mean of 1.54 Å² (20.6%), and it misses the limits that were set beforehand (20% in values, 50% in their differences, and 85% of those with the right sign). On those 13, BEB on G₀W₀'s levels is off by 22.7%, and misses the limits too. On 7 more (alcohols, oxides of nitrogen and C2H2), which are too few to judge, the two are off by 12.5% and 20.6%, or 16.1% and 19.5% with a rough value for SiMe4."], "members": [{"member": "BMe3", "BEB on Hartree–Fock's levels": 11.1, "BEB on G₀W₀'s levels": 11.8}, {"member": "BMe2Et", "BEB on Hartree–Fock's levels": 13.4, "BEB on G₀W₀'s levels": 14.7}, {"member": "BEt3", "BEB on Hartree–Fock's levels": 18.9, "BEB on G₀W₀'s levels": 20.6}], "agreement": {"BEB on G₀W₀'s levels against BEB on Hartree–Fock's levels": {"on_each_member's_sign": {"agree": 3, "disagree": 0}, "on_each_pair's_order": {"agree": 3, "disagree": 0}, "mean_difference": 1.23, "mean_absolute_difference_as_percent_of_the_mean_size": 8.5, "mean_absolute_difference_in_changes_between_members_as_percent_of_their_mean_size": 12.8}}}, {"quantity": "the mean static electronic polarisability, in Å³", "methods_and_checks": ["ωB97M-V without its VV10 term, in PySCF, with all electrons in x2c-TZVPPall and diffuse functions. The polarisability is the electronic part alone, from the dipole in small static fields. The check that follows covers only the members that are marked as within it. On 16 measured polarisabilities (of hydrides, halides, three metallocenes and OsO4), ωB97M-V is off by a mean of 0.31 Å³ (3.6%), which passes the limit of 6% that was set beforehand, as do its trends."], "members": [{"member": "BMe3", "ωB97M-V": 8.11}, {"member": "BMe2Et", "ωB97M-V": 9.87}, {"member": "BEt3", "ωB97M-V": 13.4}]}]}